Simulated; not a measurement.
{"formula": "Tl3PuSb2S6", "space_group": "P-1", "property": "refractive index and optical absorption", "method": {"name": "r²SCAN+rVV10 by independent particles, moved to HSE06's gap, without excitons, local fields, phonons or spin–orbit coupling", "program": "dft", "known_error": "In our test on PbTe, whose gap spin–orbit coupling nearly closes, this method falsely made it a solar cell of 28% efficiency."}, "notes": ["Spin–orbit coupling, which is left out, splits a partly filled f shell, and may change the gap and this spectrum markedly.", "The onsets share the error of HSE06's gap. We have no test on such magnets, and in our tests on four magnetic dioxides of actinides HSE06 missed the measured gap by 0.3 eV on average.", "The remaining notes are on the crystal's structure and ground state.", "A partly filled 5f shell has several states in r²SCAN, and a calculation can end in one that is up to 0.1 eV per atom above the lowest, with another gap and another ranking of the magnetic orders. An order of the 5f electrons can distort a crystal far more here than it really does: in our tests it strained a cubic one by 3.5%.", "r²SCAN puts the filled 5f levels of plutonium too high and the empty ones too low, so the real gap may be much wider than r²SCAN's.", "The ground state's two gaps alone don't show whether spin–orbit coupling has inverted the bands.", "With spin–orbit coupling a gap in r²SCAN+rVV10 is usually too narrow, unless the bands are inverted, so it needn't be nearer the real one than the gap without.", "r²SCAN+rVV10 can choose the wrong magnetic order, or give one to a crystal that really has none."], "caution": "Some of these results are doubtful; see the notes after them.", "values": {"refractive_index_at_long_wavelengths": 2.97, "electronic_permittivity": 8.82, "refractive_index_at_589_nm": 3.34, "refractive_index_at_589_nm_by_polarisation": {"at 14° from c": 3.24, "at 37° from b": 3.37, "at 48° from a": 3.4}, "birefringence_at_long_wavelengths": 0.096, "birefringence_at_589_nm": 0.158, "abbe_number": null, "onset_of_direct_absorption_at_1_per_μm_eV": 2.23, "onset_above_band_gap_eV": 0.73, "onset_of_direct_absorption_at_10_per_μm_eV": 2.83, "direct_absorption_at_589_nm_per_μm": 0.68, "efficiency_of_an_ideal_solar_cell_0.5_μm_thick_by_direct_absorption_percent": 12.6}, "structure": {"cell": {"a": 7.085, "b": 7.102, "c": 7.691, "alpha": 71.53, "beta": 81.13, "gamma": 60.29}, "sites": [["Tl", "1a", 0, 0, 0], ["Tl", "2i", 0.3373, 0.3102, 0.999], ["Pu", "1g", 0, 0.5, 0.5], ["Sb", "2i", 0.3339, 0.8245, 0.5243], ["S", "2i", 0.0314, 0.7451, 0.7073], ["S", "2i", 0.3166, 0.0832, 0.6961], ["S", "2i", 0.3484, 0.5332, 0.2798]], "relaxed_in": "r²SCAN+rVV10", "starting_structure": "a calculated one from the Alexandria database"}, "ground_state": {"method": "r²SCAN+rVV10", "program": "dft", "energy_above_hull_meV_per_atom": 23, "magnetic_order": "antiferromagnetic", "kind_of_order_is_decided_in_this_method": false}, "notes_on_the_results": {"notes": ["Spin–orbit coupling takes much of r²SCAN+rVV10's gap, so this spectrum, which lacks it, may be far from the real one.", "Every transition is moved up by 1.12 eV, which makes the least direct gap 1.82 eV, as in HSE06. The band gap in HSE06 is 1.51 eV, and without phonons nothing is absorbed between the two.", "The transition across r²SCAN+rVV10's least direct gap is forbidden or nearly so: its Kane energy 2|p|²/m is under 0.01 eV. The first transition at that point whose mean Kane energy is 1 eV or more lies 0.85 eV higher.", "Direct absorption that is under 1 per μm, but can still matter in a thick piece, begins at the least direct gap of 1.82 eV.", "Some polarisation reaches 1 per μm at 2.07 eV, and at 2.28 eV all of them do, a spread of 0.21 eV. The first polarisation lies at 7° from a and the last at 26° from b, 87° apart. In between, the strongest absorption falls back to 0.63 per μm, at 2.20 eV.", "Up to 9 eV, the mean ε₂, smoothed by 0.1 eV, has a peak of 16 at 4.5 eV.", "Light of 589 nm lies above the direct gap, so the index there is the real part of a complex one, which we haven't tested and which can change fast with the wavelength. The mean index rises by 0.3887 from 656 to 486 nm, for an Abbe number of 6.0, which doesn't count, since the crystal absorbs at or near those wavelengths.", "Sunlight (AM1.5G) offers 28.7 mA/cm² above the band gap of 1.51 eV, of which a film 500 nm thick on a mirror, with no reflection at its front, absorbs 11.6 by direct transitions. With only the radiative loss of a perfect absorber with that gap, a film's efficiency would be 12.6%. With so indirect a gap a real film also absorbs with a phonon's help, as silicon does, and could be far more efficient. That is as uncertain as the absorption near the edge.", "The shift exceeds the gap that it corrects, so the strength of the absorption near the edge is uncertain. Where that absorption is strong, the index is uncertain too, even at long wavelengths. In a magnet one shift for all transitions is crude, and those within an ion's own shell, which colour many such crystals, are missing. Local fields, which are strong in a molecule or a molecular ion, would lower the index most along its bonds, and can halve the birefringence. With Tl and Pu, spin–orbit coupling could lower the edge by anything from almost nothing to about 1.2 eV, and no value from this spectrum is corrected for that. If p, d or f levels of Tl, Pu and Sb form a band edge, spin–orbit coupling mixes them, which can brighten a weak or forbidden transition, though not one that parity forbids, and can shrink the spread between polarisations. r²SCAN+rVV10 misplaces the f levels of Pu, so the transitions from or to them are unreliable.", "The remaining notes are on the crystal's structure and ground state.", "The crystal's relaxation began in space group C2/m with 12 atoms in the primitive cell, and didn't keep that symmetry.", "The ground state's moments on plutonium are the spins alone, without the orbital moments that spin–orbit coupling brings. The real moments on plutonium, and their order, may be quite different, or they may vanish.", "The magnetic order is undecided, since the lowest states are too close to rank with confidence.", "The gap depends on the order: in r²SCAN+rVV10 and on the same k-points, another state, with a net moment of 5.0 μB per formula unit, has a gap that is 0.08 eV narrower."]}, "run_times": {"this_property": ["HSE06 single point with band energies, 2 runs (24 atoms, 18 k-points, bands at 7 k-points, spin-polarised): 23 to 26 min each on 32 vCPUs (Intel Xeon).", "PBEsol+U single point, 2 runs (24 atoms, 4 k-points, spin-polarised): 30 s to 6.5 min each on 4 vCPUs (Intel Xeon).", "PBEsol+U search for the lowest filling of the orbitals (24 atoms, 4 k-points, spin-polarised, light settings): 8.1 min on 4 vCPUs (Intel Xeon).", "r²SCAN+rVV10 single point with independent-particle optics, 2 runs (24 atoms, 90 k-points, spin-polarised): 5.8 min (1 k-point for the optics, 61 empty bands) and 92 min (139 empty bands, k·p interpolation between the k-points) on 16 vCPUs (Intel Xeon).", "Together these used 53 vCPU-hours."]}}